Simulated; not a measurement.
{"formula": "LiFeW2O8", "space_group": "C2/c", "property": "effective masses", "method": {"name": "r²SCAN+U without spin–orbit coupling or phonons, as the bare bands' conductivity masses, averaged over each edge's carriers at 300 K", "program": "The DFT code and BoltzTraP2 26.3.1"}, "notes": ["A carrier's mass is the harmonic mean over directions.", "The distance to the next band is the least at one k-point, among the states within 0.1 eV of the edge.", "The masses are averaged over magnetic domains.", "Spin–orbit coupling on its heavy atoms can change the masses markedly.", "The moments are held in their order, which a real crystal may have lost at 300 K. Another order, even of nearly the same energy, can halve or double a heavy mass.", "Values are capped at 50 mₑ. A heavier mass is only rough, and the interpolation's noise can make it far too light.", "These masses can depend strongly on the U, and with the same U two codes differed by a quarter in one of our tests. Real carriers in such a crystal may hop as small polarons, which are left out.", "The remaining notes are on the crystal's structure and ground state.", "In our tests on oxides, the gap in r²SCAN with a U missed measured ones by 0.5 eV on average, and was about as often too wide as too narrow.", "r²SCAN+U can choose the wrong magnetic order, or give one to a crystal that really has none."], "caution": "Some of these results are doubtful; see the notes after them.", "structure": {"cell": {"a": 9.303, "b": 11.442, "c": 4.901, "beta": 90.59}, "sites": [["Li", "4e", 0, 0.1585, 0.25], ["Fe", "4e", 0, 0.6666, 0.25], ["W", "8f", 0.2469, 0.0915, 0.745], ["O", "8f", 0.1203, 0.3184, 0.088], ["O", "8f", 0.122, 0.1937, 0.6051], ["O", "8f", 0.137, 0.4408, 0.574], ["O", "8f", 0.1456, 0.0485, 0.0558]], "relaxed_in": "r²SCAN+U (U = 2.5 eV on Fe and 3 eV on W)", "starting_structure": "a measured one from the Crystallography Open Database"}, "values": {"electron_mass_mₑ": 35, "electron_masses_by_direction_mₑ": {"at 16° from a": 23, "along b": 42, "at 16° from the normal to the ab plane": "over 50"}, "electron_density_of_states_mass_mₑ": 20, "effective_density_of_conduction_states_at_300_K_per_cm3": 2.2e+21, "distance_to_the_next_conduction_band_of_its_spin_eV": 0.0, "hole_mass_mₑ": 4.3, "hole_masses_by_direction_mₑ": {"at 10° from the normal to the ab plane": 2.3, "at 10° from a": 7.2, "along b": 8.3}, "hole_density_of_states_mass_mₑ": 7.6, "effective_density_of_valence_states_at_300_K_per_cm3": 5.3e+20, "distance_to_the_next_valence_band_of_its_spin_eV": 0.0}, "ground_state": {"method": "r²SCAN+U", "program": "dft", "energy_above_hull_meV_per_atom": 0, "magnetic_order": "antiferromagnetic"}, "notes_on_the_results": {"notes": ["Electrons: 23.1 mₑ at 16° from a, 41.9 along b and 57 at 16° from the normal to the ab plane, with a harmonic mean of 35.5. Their density-of-states mass, with all bands and valleys, is 19.8 mₑ. At the edge's own wavevector, the next band of its spin lies 0.05 eV higher. Among the states within 0.1 eV of the edge, that vertical distance falls to zero.", "The magnetic cell is twice as large as the crystal's primitive cell. That folds the bands, so the next band can be the same one, brought from another wavevector."], "on_the_method": {"known_error": "We have no test on magnets or on bands as narrow as its electrons' and holes', whose masses depend strongly on the functional and the U, and whose real carriers often hop as small polarons."}}, "run_times": {"this_property": ["r²SCAN+U single point with band energies, 9 runs (48 atoms, 90 k-points, spin-polarised): from 49 s (bands at 2 k-points) to 3.8 min (bands at 160 k-points) on 16 vCPUs (AMD EPYC), summing to 24 min.", "BoltzTraP2, band interpolation and Boltzmann transport (48 atoms, 34 bands, 478 irreducible k-points): 20 s on 4 vCPUs (AMD EPYC).", "Together these used 6.4 vCPU-hours."]}}